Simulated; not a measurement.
{"material": "amorphous Al₄₁Si₃₅Ba₂₄ oxide", "nominal_atomic_percent": {"Al": 16.05, "Ba": 9.39, "O": 60.86, "Si": 13.7}, "how_its_cells_were_made": "The learned potential PET-MAD-S 1.6 cooled 6 melts of about 100 atoms (starting temperature 4000 to 4500 K) at 87 to 99 K/ps, with its pressure corrected to DFT's, to 45% of their starting temperature, and then to 300 K in a few ps. VASP, in r²SCAN+rVV10 without spin, then relaxed each glass's atoms and volume at 0 K. Springs kept the hot anions from pairing. So fast a quench leaves more disorder than a real glass has, and the composition may really crystallise or unmix.", "cells": 6, "density": {"method": "The volume that VASP's r²SCAN+rVV10 gave after the learned potential's quench.", "known_error": "It was 4% from the measured density (root mean square) in 45 oxide glasses and dense films.", "g_per_cm3": 3.48}, "thermal_conductivity": {"method": "Calculated by the harmonic theory of Allen and Feldman, in r²SCAN+rVV10 without spin, by our plane-wave PAW DFT code. That relaxed each cell's atoms again at its volume, to 0.003 eV/Å, and found its force constants by perturbation theory, at 500 eV and Γ. They were interpolated to 4×4×4 wavevectors, with the long-ranged forces of the Born charges. A mode's diffusivity sums its couplings to the others by the heat flux, and we gave that sum's delta function a Gaussian's standard deviation of 1.3 to 1.4 meV, which is four spacings of the lower half of the modes. The modes have Bose–Einstein statistics, and the structure is frozen at every temperature. Anharmonicity, the long free paths of sound waves, any electrons' heat and a film's interfaces are left out.", "known_error": "It usually reads low, and it failed its check on films. For about 55 bulk oxide glasses at room temperature, it gave a median 0.8 of the measured value, and 0.65 to 1.1 for eight in ten. About a quarter of those were measured as diffusivities, which we multiplied by our own heat capacities. For 19 oxide and nitride films the median was 0.8 too, but that range was 0.5 to 1.6, and it predicted the changes between one laboratory's films no better than assuming none. In–Zn and In–Ga–Zn oxides read 0.45 to 0.75, and no oxide of Hf or Zr could be checked. Other temperatures are nearly unchecked, and the cold values can be much lower still, as Si₃N₄'s was at 100 K.", "numerical_tests": "In tests on three to fourteen oxide cells each, other k-points, a higher cutoff or HSE06 moved the value at 300 K by under 2%. Twice the atoms moved Al₂O₃'s by 2%, and SiO₂'s by −1 ± 8%. VASP's force constants, with our own sum, agreed within 3% in two cells.", "cautions": ["Some of these results are doubtful; see the notes after them."], "at_300_k_w_per_m_k": 0.682, "its_standard_error_over_the_cells": 0.02, "by_cell_at_300_k_w_per_m_k": {"1": 0.658, "2": 0.709, "3": 0.651, "4": 0.65, "5": 0.678, "6": 0.749}, "thermal_diffusivity_at_300_k_mm2_per_s": 0.365, "by_temperature_w_per_m_k": {"100 K": 0.349, "150 K": 0.479, "200 K": 0.569, "250 K": 0.634, "300 K": 0.682, "400 K": 0.746, "500 K": 0.785, "600 K": 0.809}, "notes_on_the_results": {"cautions": ["In cell 1, some interpolated modes away from Γ are imaginary, and are left out."]}}, "minimum_thermal_conductivity": {"method": "Cahill and Pohl's formula, for comparison, with the speeds of sound from Voigt's averages of VASP's r²SCAN+rVV10 elastic constants. For those a learned potential proposed how the ions follow a strain.", "known_error": "For about 75 oxides and nitrides, the value at 300 K was a median 1.0 times the measured one, and 0.7 to 1.6 for eight in ten. Such cells' Young's moduli average about a fifth under the measured ones, so the speeds are probably a tenth low.", "longitudinal_and_transverse_speeds_km_per_s": [5.0, 2.75], "at_300_k_w_per_m_k": 0.88, "at_high_temperature_w_per_m_k": 0.97}, "thermodynamics": {"method": "Our harmonic sums over the same r²SCAN+rVV10 modes of our DFT code, at constant volume.", "known_error": "They weren't checked against measurements. They leave out anharmonicity, expansion, the glass transition and the configurational entropy.", "heat_capacity_j_per_g_k": {"100 K": 0.221, "150 K": 0.325, "200 K": 0.41, "250 K": 0.48, "300 K": 0.537, "400 K": 0.62, "500 K": 0.673, "600 K": 0.708}, "vibrational_entropy_at_300_k_j_per_k_and_mole_of_atoms": 17.7, "zero_point_energy_mev_per_atom": 87.2}, "vibrations": {"method": "Our sums over the same harmonic r²SCAN+rVV10 modes and Allen–Feldman diffusivities of our DFT code, with the cells pooled. A participation ratio is 1 where all atoms share a mode's energy equally.", "known_error": "They weren't checked against measurements. In four cells of various glasses, VASP's wavenumbers agreed within about 5 cm⁻¹ (root mean square). So small a cell describes the lowest band poorly, and overstates a localised mode's participation ratio.", "columns": ["per cent of the modes", "their mean diffusivity in mm²/s", "per cent of the conductivity at 300 K", "their mean participation ratio at Γ", "per cent of the infrared intensity at Γ, by the Born charges of every cell"], "by_wavenumber_per_cm": {"0 to 100": [10.5, 0.488, 21.0, 0.13, 1.3], "100 to 200": [14.0, 0.467, 25.9, 0.43, 3.2], "200 to 300": [12.8, 0.414, 19.5, 0.45, 3.3], "300 to 400": [12.6, 0.374, 15.5, 0.44, 6.2], "400 to 500": [10.5, 0.267, 8.0, 0.41, 8.7], "500 to 600": [7.0, 0.204, 3.4, 0.32, 6.5], "600 to 700": [7.1, 0.211, 2.9, 0.3, 8.4], "700 to 800": [6.6, 0.145, 1.5, 0.2, 10.3], "800 to 900": [3.9, 0.075, 0.4, 0.08, 11.6], "900 to 1000": [8.0, 0.151, 1.1, 0.15, 24.1], "1000 to 1100": [5.8, 0.194, 0.8, 0.14, 12.7], "1100 to 1200": [1.3, 0.148, 0.1, 0.06, 3.8]}}, "dielectric_response": {"method": "Perturbation theory in r²SCAN+rVV10 by our DFT code, on a shifted 2×2×2 mesh, with the ions' part from the harmonic modes at Γ. One soft mode can dominate that part in a cell, so these are medians over every cell.", "known_error": "These weren't themselves checked against measurements. In 356 oxide cells both constants were a median 2% above those of a method in VASP, whose static constant erred by about 25% against measured oxides. That one was 1.6 to 1.8 times too high for five of nine films with much La or Zr, and only 0.4 to 0.6 of the four highest measured constants, those of Nb₂O₅, SrTa₂O₆, LaLuO₃ and a bismuth borate.", "electronic_dielectric_constant": 2.64, "static_dielectric_constant": 8.72, "mean_born_charges_e": {"Al": 2.61, "Ba": 2.62, "O": -1.78, "Si": 3.04}}, "run_times": ["r²SCAN+rVV10 relaxation, perturbation theory with a field and Allen–Feldman sums in our DFT code, 6 runs (97 to 102 atoms): 427 to 514 s each on 16 vCPUs (AMD EPYC)."]}